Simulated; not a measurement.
{"material": "WSeS on SbI₃", "family": "stacked monolayers of unlike semiconductors", "design": {"first": "SbI3", "second": "WSeS"}, "what": "The band offsets of one monolayer on another. The barrier for an electron is the second sheet's conduction edge less the first's, and for a hole the first's valence edge less the second's. Where a sheet's two faces are of different elements, the one named last faces the other sheet. A polar sheet's free structure may be given either way up. No sheet's stability was tested. Structures are Cartesian, in Å.", "method": "Each free sheet is relaxed in r²SCAN+rVV10 within its structure type, after a rough relaxation in PBEsol. Its band edges against the vacuum are HSE06's, with r²SCAN's shift by spin–orbit coupling. A slightly strained common cell, relaxed in r²SCAN+rVV10, adds the dipole that joining makes. It stands for a twisted or incommensurate stack, on which the spacing and binding depend. The sheets' mixing of states and screening of each other are left out, as are excitons, and an alloy is one ordered cell. All is in VASP, without spin polarisation.", "check_against_measurements": {"summary": "No barrier for electrons was scored against a measurement in this family. Five between dichalcogenides of Mo, W or Pt were missed by 0.07 eV on average (Baranowski 2017, Li 2021, Catanzaro 2023, Zhao 2024, Zhang 2025). The one that was found for another sheet, from MoS₂ into BN, is converted from two measurements for holes that disagree (Xing 2020, Huberich 2026), and the calculation is 1.3 eV under their mean. The barrier for holes failed its check, mostly through doubtful measurements that it missed by up to 2.8 eV, as from WSe₂ into SnS₂ (Zribi 2019). It was 0.4 to 0.5 eV too small into BN from three dichalcogenides (Ulstrup 2019, Sushko 2020, Magorrian 2022), and 0.4 too large from MoSe₂ into PbI₂ (Xiao 2020). From WS₂ into GaS it is 0.97 eV, against 0.58 for stoichiometric GaS and 0.92 for a sulphur-poor film (Lu 2021). The least change below is a guess from those misses. No binding energy was checked.", "properties": {"barrier for electrons": {"bar": "unchecked", "least_change_taken_as_resolved": "0.6 eV"}}, "failed": {"barrier for holes": "an error in a change of 1.12 eV, against a bar of 0.35 and 1.07 for predicting no change, mostly through three doubtful measurements among nine"}}, "caution": "Some of these results are doubtful; see the notes after them.", "first": {"name": "SbI3", "formula": "SbI3", "structure_type": "a honeycomb of octahedra, like BiI₃", "edges_against_the_facing_vacuum_eV": {"r2SCAN": {"valence": -6.303, "conduction": -3.848}, "HSE06": {"valence": -6.57, "conduction": -3.783}, "HSE06_with_spin_orbit_shift": {"valence": -6.431, "conduction": -4.015}}, "edges_in_this_cell's_zone": ["0.33 Å⁻¹ from Γ", "Γ"], "gap_eV": 2.416, "least_direct_gap_eV": 2.592, "vacuum_rise_from_far_to_facing_side_eV": 0.0, "before_relaxing": {"symbols": ["I", "I", "I", "Sb", "I", "I", "Sb", "I"], "cell": [[7.034205, 0.0, 0.0], [-3.517102, 6.0918, 0.0], [0.0, 0.0, 17.204883]], "positions": [[1.172367, 2.0306, 7.0], [2.344735, 0.0, 10.204883], [4.68947, -0.0, 7.0], [0.0, 4.0612, 8.602441], [2.344735, 4.0612, 10.204883], [-2.344735, 4.0612, 7.0], [3.517102, 2.0306, 8.602441], [-1.172367, 2.0306, 10.204883]]}, "relaxed": {"symbols": ["I", "I", "I", "Sb", "I", "I", "Sb", "I"], "cell": [[7.439989, 0.0, 0.0], [-3.719994, 6.443219, 0.0], [0.0, 0.0, 17.555142]], "positions": [[1.267696, 2.195714, 7.0], [2.535392, 0.0, 10.555142], [4.904597, 0.0, 7.0], [0.0, 4.295479, 8.777571], [2.452298, 4.247505, 10.555142], [-2.452298, 4.247505, 7.0], [3.719994, 2.14774, 8.777571], [-1.267696, 2.195714, 10.555142]]}}, "second": {"name": "WSeS", "formula": "WSeS", "structure_type": "trigonal prisms, like MoS₂", "edges_against_the_facing_vacuum_eV": {"r2SCAN": {"valence": -5.966, "conduction": -4.127}, "HSE06": {"valence": -6.168, "conduction": -3.981}, "HSE06_with_spin_orbit_shift": {"valence": -5.938, "conduction": -4.034}}, "edges_in_this_cell's_zone": ["K", "K"], "gap_eV": 1.904, "least_direct_gap_eV": 1.904, "vacuum_rise_from_far_to_facing_side_eV": 0.709, "before_relaxing": {"symbols": ["S", "W", "Se"], "cell": [[3.1702, 0.0, 0.0], [-1.5851, 2.745474, 0.0], [0.0, 0.0, 17.387262]], "positions": [[0.0, 1.830316, 7.0], [0.0, 0.0, 8.583144], [0.0, 1.830316, 10.387262]]}, "relaxed": {"symbols": ["S", "W", "Se"], "cell": [[3.237731, 0.0, 0.0], [-1.618866, 2.803957, 0.0], [0.0, 0.0, 17.230382]], "positions": [[-0.0, 1.869305, 7.0], [-0.0, 0.0, 8.529773], [-0.0, 1.869305, 10.230382]]}}, "alignment": "type II, with electrons in SbI₃ and holes in WSeS, 1.87 eV apart", "barriers_from_first_into_second_eV": {"electron": 0.035, "hole": -0.548}, "stack": {"principal_strains": [[0.0025, 0.0025], [-0.0025, -0.0025]], "spacing_A": 3.591, "rigid_binding_meV_per_A2": 12.58, "rise_of_second_sheet_by_the_dipole_eV": 0.055, "before_relaxing": {"symbols": ["I", "I", "I", "Sb", "I", "I", "Sb", "I", "I", "I", "I", "Sb", "I", "I", "Sb", "I", "I", "I", "I", "Sb", "I", "I", "Sb", "I", "S", "W", "Se", "S", "W", "Se", "S", "W", "Se", "S", "W", "Se", "S", "W", "Se", "S", "W", "Se", "S", "W", "Se", "S", "W", "Se", "S", "W", "Se", "S", "W", "Se", "S", "W", "Se", "S", "W", "Se", "S", "W", "Se", "S", "W", "Se", "S", "W", "Se", "S", "W", "Se"], "cell": [[12.918721, 0.0, 0.0], [-6.45936, 11.187941, 0.0], [0.0, 0.0, 24.322524]], "positions": [[2.201215, 6.187756, 7.0], [0.0, 4.916884, 10.555142], [0.0, 2.541743, 7.0], [4.30624, 7.458627, 8.777571], [4.258146, 5.000186, 10.555142], [4.258146, 9.917069, 7.0], [2.153121, 3.729314, 8.777571], [2.201215, 8.729499, 10.555142], [-4.258145, 9.917069, 7.0], [6.459361, 8.646197, 10.555142], [6.459361, 6.271057, 7.0], [4.30624, 0.0, 8.777571], [-2.201214, 8.7295, 10.555142], [4.258146, 2.458442, 7.0], [-4.30624, 7.458628, 8.777571], [2.201215, 1.270872, 10.555142], [8.660575, 2.458442, 7.0], [6.459361, 1.18757, 10.555142], [1e-06, 10.000371, 7.0], [-2.15312, 3.729314, 8.777571], [10.717507, 1.270873, 10.555142], [-2.201214, 6.187755, 7.0], [8.612481, 1e-06, 8.777571], [8.660576, 5.000185, 10.555142], [-2.91968, 7.628627, 14.092142], [-4.53452, 8.560955, 15.621915], [-2.91968, 7.628627, 17.322524], [0.310001, 7.628627, 14.092142], [-1.30484, 8.560955, 15.621915], [0.310001, 7.628627, 17.322524], [3.539681, 7.628627, 14.092142], [1.924841, 8.560955, 15.621915], [3.539681, 7.628627, 17.322524], [6.769361, 7.628627, 14.092142], [5.154521, 8.560955, 15.621915], [6.769361, 7.628627, 17.322524], [-1.30484, 4.831641, 14.092142], [-2.91968, 5.76397, 15.621915], [-1.30484, 4.831641, 17.322524], [1.924841, 4.831641, 14.092142], [0.31, 5.76397, 15.621915], [1.924841, 4.831641, 17.322524], [5.154521, 4.831641, 14.092142], [3.539681, 5.76397, 15.621915], [5.154521, 4.831641, 17.322524], [8.384201, 4.831641, 14.092142], [6.769361, 5.76397, 15.621915], [8.384201, 4.831641, 17.322524], [0.31, 2.034656, 14.092142], [-1.30484, 2.966985, 15.621915], [0.31, 2.034656, 17.322524], [3.539681, 2.034656, 14.092142], [1.92484, 2.966985, 15.621915], [3.539681, 2.034656, 17.322524], [6.769361, 2.034656, 14.092142], [5.154521, 2.966985, 15.621915], [6.769361, 2.034656, 17.322524], [9.999041, 2.034656, 14.092142], [8.384201, 2.966985, 15.621915], [9.999041, 2.034656, 17.322524], [-4.53452, 10.425612, 14.092142], [0.31, 0.17, 15.621915], [-4.53452, 10.425612, 17.322524], [-1.304839, 10.425612, 14.092142], [3.53968, 0.17, 15.621915], [-1.304839, 10.425612, 17.322524], [1.924841, 10.425612, 14.092142], [6.769361, 0.17, 15.621915], [1.924841, 10.425612, 17.322524], [5.154521, 10.425612, 14.092142], [9.999041, 0.17, 15.621915], [5.154521, 10.425612, 17.322524]]}, "relaxed": {"symbols": ["I", "I", "I", "Sb", "I", "I", "Sb", "I", "I", "I", "I", "Sb", "I", "I", "Sb", "I", "I", "I", "I", "Sb", "I", "I", "Sb", "I", "S", "W", "Se", "S", "W", "Se", "S", "W", "Se", "S", "W", "Se", "S", "W", "Se", "S", "W", "Se", "S", "W", "Se", "S", "W", "Se", "S", "W", "Se", "S", "W", "Se", "S", "W", "Se", "S", "W", "Se", "S", "W", "Se", "S", "W", "Se", "S", "W", "Se", "S", "W", "Se"], "cell": [[12.918721, 0.0, 0.0], [-6.45936, 11.187941, 0.0], [0.0, 0.0, 24.384423]], "positions": [[2.202636, 6.187207, 7.000628], [0.003078, 4.914546, 10.554565], [-0.000529, 2.543178, 7.00001], [4.305251, 7.459414, 8.777072], [4.252599, 5.001804, 10.552603], [4.256578, 9.916263, 7.000343], [2.153105, 3.730153, 8.777792], [2.202746, 8.730384, 10.555237], [-4.257246, 9.91604, 7.0], [6.457566, 8.648382, 10.549714], [6.459603, 6.272688, 7.000663], [4.306863, -0.000284, 8.777789], [-2.201833, 8.733407, 10.554649], [4.257131, 2.45794, 7.000169], [-4.306442, 7.459132, 8.775822], [2.20027, 1.270426, 10.554604], [8.66204, 2.457959, 7.000667], [6.45784, 1.182083, 10.552547], [0.000172, 10.002, 7.000637], [-2.15283, 3.729028, 8.775776], [10.718445, 1.268344, 10.549545], [-2.202631, 6.18701, 7.000824], [8.612624, -0.001133, 8.777024], [8.665142, 5.002995, 10.547047], [-2.921378, 7.625018, 14.144339], [-4.534241, 8.561149, 15.676818], [-2.919259, 7.629215, 17.380876], [0.309329, 7.627728, 14.138754], [-1.305209, 8.561453, 15.674576], [0.310265, 7.628556, 17.378505], [3.541684, 7.626666, 14.140276], [1.925324, 8.561421, 15.673572], [3.539363, 7.628778, 17.379491], [6.770616, 7.624643, 14.149491], [5.154411, 8.561139, 15.675758], [6.769225, 7.629418, 17.381966], [-1.309373, 4.831634, 14.143675], [-2.919765, 5.764177, 15.679841], [-1.304365, 4.832048, 17.380933], [1.925751, 4.831332, 14.140322], [0.309883, 5.762948, 15.67463], [1.925097, 4.831668, 17.379811], [5.157957, 4.831073, 14.14741], [3.53956, 5.763901, 15.675788], [5.153372, 4.832216, 17.38228], [8.382619, 4.830163, 14.155906], [6.769135, 5.763205, 15.68231], [8.385011, 4.831867, 17.384423], [0.309157, 2.034971, 14.138942], [-1.304708, 2.967348, 15.676897], [0.310369, 2.034628, 17.379463], [3.542588, 2.036043, 14.144504], [1.924825, 2.967458, 15.674611], [3.539069, 2.034071, 17.380512], [6.770907, 2.038111, 14.148811], [5.154847, 2.967474, 15.679823], [6.769152, 2.033659, 17.382445], [9.996595, 2.037306, 14.149622], [8.384116, 2.967015, 15.683178], [9.999949, 2.033766, 17.382089], [-4.534851, 10.424713, 14.138531], [0.310101, 0.169954, 15.674226], [-4.53464, 10.426301, 17.379573], [-1.304628, 10.426691, 14.140371], [3.539784, 0.169373, 15.674737], [-1.304531, 10.425515, 17.379855], [1.924003, 10.42822, 14.139568], [6.769282, 0.169989, 15.675823], [1.924642, 10.425594, 17.379601], [5.154426, 10.425617, 14.139495], [9.998891, 0.169431, 15.675667], [5.154953, 10.425654, 17.379642]]}}, "notes_on_the_results": {"warnings": ["One barrier is too near zero for this method to settle the type of alignment."]}, "run_times": ["r²SCAN+rVV10 relaxation of a free sheet in VASP, on 5×5 k-points (8 atoms): 1,264 s on 16 vCPUs (Intel Xeon).", "r²SCAN and HSE06 bands of a free sheet in VASP, on 6×6 k-points (8 atoms): 118 s on 60 vCPUs (AMD EPYC).", "r²SCAN bands of a free sheet with spin–orbit coupling in VASP, on 6×6 k-points (8 atoms): 300 s on 60 vCPUs (Intel Xeon).", "r²SCAN+rVV10 relaxation of a free sheet in VASP, on 10×10 k-points (3 atoms): 328 s on 16 vCPUs (Intel Xeon).", "r²SCAN and HSE06 bands of a free sheet in VASP, on 18×18 k-points (3 atoms): 591 s on 16 vCPUs (AMD EPYC).", "r²SCAN bands of a free sheet with spin–orbit coupling in VASP, on 36×36 k-points (3 atoms): 524 s on 16 vCPUs (AMD EPYC).", "r²SCAN+rVV10 search for the stack's spacing in VASP, on 2×2 k-points (72 atoms): 1,836 s on 60 vCPUs (AMD EPYC).", "r²SCAN+rVV10 relaxation of the stack in VASP, on 2×2 k-points (72 atoms): 1,215 s on 60 vCPUs (AMD EPYC).", "r²SCAN+rVV10 energy and dipole of the stack in VASP, on 2×2 k-points (72 atoms): 793 s on 60 vCPUs (AMD EPYC).", "r²SCAN+rVV10 energy and dipole of the stack's lower sheet in VASP, on 2×2 k-points (24 atoms): 170 s on 60 vCPUs (AMD EPYC).", "r²SCAN+rVV10 energy and dipole of the stack's upper sheet in VASP, on 2×2 k-points (48 atoms): 714 s on 60 vCPUs (Intel Xeon)."]}